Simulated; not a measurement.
{"material": "amorphous SiO₂/largely crystalline HfO₂ with an oxide layer of 75% Sn and 25% Sr", "family": "dipole layers between amorphous silica and largely crystalline hafnia", "design": {"dopant": "Sr", "codopant": "Sn", "share": 75}, "added_cations_1e14_per_cm2": {"Sn": 5.44, "Sr": 1.81}, "method": "Learned potentials made this structure. NEP89 quenched the two films, and PET-MAD relaxed them, and then, with every mass set to 25 u, melted the middle of the stack at 5000 K, held it at 3200 K for 4.5 ps, cooled it to 1400 K in 9 ps and then to 100 K, and relaxed it. r²SCAN at 500 eV (PAW, Γ point, dipole correction) then relaxed it for up to 12 steps, towards 0.12 eV/Å. Atoms tagged 0 stayed where the potentials put them, and those tagged 2 moved as one body. The undoped stacks' and crystalline oxides' values were calculated beforehand in the DFT code, with the same PAW files. A threshold shift is the vacuum step of a blank, which is the same stack with a layer of HfO₂, less this stack's.", "check_against_measurements": "This method missed its check: for six elements, differences between mean shifts were 0.32 V off, where 0.25 was allowed and predicting no change gives 0.44. That supports a large change's direction, and not its size. The other quantities are unchecked. No measured shift was compared for Sn. Measured with Sr alone, in other stacks: the most negative of five caps of unknown dose (Kirsch et al., Applied Physics Letters, 2008), whose shifts were 0.25 to 0.6 V in size (Sivasubramani et al., VLSI Symposium 2007).", "limits": "There is no silicon channel, gate metal or fixed charge, and the layer was put at the interface by hand. The potentials have no explicit long-range electrostatics. PET-MAD's energies favour large dipoles more than r²SCAN's do, so it probably exaggerates differences between layers. The slab's free faces can set its gap. The melt's height is fixed by an assumed volume for each oxide, which the added thickness mostly repeats.", "note": "This is one small glass. Its step scatters from glass to glass by 0.6 to 1.2 V, depending on the layer, so only the mean of many is a prediction. A state's shares are as the DFT code divides it among the atoms, and another division would give other shares.", "zero_of_the_shifts": "The blank only adds HfO₂ to HfO₂, which should shift nothing, yet its vacuum step lies 0.26 ± 0.05 V from that of the stack with no layer, for an unknown cause. So the zero of these shifts is unsure by about that much, and those from the blank were mostly more negative than the measured ones.", "threshold_shift_of_all_cells_V": {"mean": -0.288, "standard_error": 0.073, "cells": 123, "mean_from_the_stack_with_no_layer": -0.022}, "r2SCAN": {"vacuum_step_hafnia_less_silica_eV": -0.841, "slab_gap_eV": 2.56, "highest_filled_state_shares": {"O": 0.94, "Si": 0.0, "Hf": 0.05, "Sr": 0.01, "Sn": 0.0}, "lowest_empty_state_shares": {"O": 0.59, "Si": 0.05, "Hf": 0.01, "Sr": 0.01, "Sn": 0.34}, "threshold_shift_V": -0.66, "largest_force_left_eV_per_angstrom": 0.098, "dopants": {"Sn": {"effective_coordination_number": 5.05, "oxygen_bond_angstrom": 2.027, "share_of_its_oxygens_on_Si": 0.59, "share_of_its_oxygens_on_Hf": 0.33}, "Sr": {"effective_coordination_number": 5.9, "oxygen_bond_angstrom": 2.545, "share_of_its_oxygens_on_Si": 0.62, "share_of_its_oxygens_on_Hf": 0.46}}, "Si_O_Si_bridges": 37, "oxygens_on_one_Si": 22, "O_O_bonds": 0}, "structure_from_the_learned_potentials": {"cell_angstrom": [10.5, 10.5, 29.0], "elements": "O Si O O O O Si O O O Si O O O Si O O Si O Si O Si O O O Si O Si Si O Si Si O O O O Si O O O O O Si O O O O O Si Si Si Si O O O O O O O O Si O O Si Si Si O O Si O Si O O Hf O Hf Hf Hf Hf O Hf O Hf Hf O O Hf O Hf O Hf O Hf O O Hf O O O Hf O Hf O O O O O O O O O O Hf O O O O O O O O O O O Hf Hf Hf O Hf O O Hf O O O O Hf O Hf O Hf O O O O Sr O O O O O O Sn Sn O Sr O O Sn Sn O Sn O O Sn O", "tags": "0101000010011010010001010111010000100011110111101101010110111110100100111122112212211212121122221111122122211221212221111222122111121211122221211111111111111111111111", "positions_angstrom": [[2.121, 7.28, 5.099], [5.859, 8.302, 9.754], [10.264, 1.556, 7.834], [4.518, 6.729, 14.296], [2.691, 8.242, 7.588], [8.355, 8.876, 6.653], [4.831, 10.38, 5.983], [0.05, 10.174, 5.873], [6.203, 9.352, 13.605], [6.27, 8.581, 8.221], [0.687, 0.964, 6.61], [4.279, 8.04, 9.971], [1.344, 2.932, 9.837], [10.127, 7.461, 5.47], [2.821, 7.97, 10.732], [0.096, 8.623, 7.886], [5.405, 4.219, 6.249], [5.911, 5.373, 9.946], [1.073, 3.748, 7.439], [0.381, 2.865, 8.593], [3.674, 9.359, 5.404], [8.71, 4.146, 10.374], [3.021, 3.514, 5.576], [6.688, 6.88, 10.19], [0.8, 4.905, 5.115], [8.985, 6.284, 14.971], [4.747, 5.187, 11.023], [5.823, 10.077, 12.202], [0.868, 6.426, 5.683], [9.325, 5.67, 10.615], [1.425, 3.586, 5.863], [3.498, 0.993, 8.205], [4.831, 1.484, 5.508], [4.603, 10.494, 7.575], [10.101, 5.949, 16.01], [6.742, 6.724, 6.492], [9.913, 8.779, 6.424], [4.023, 2.496, 7.807], [2.098, 9.406, 10.832], [3.507, 0.827, 9.781], [6.272, 3.663, 12.966], [8.9, 3.429, 11.83], [6.857, 8.356, 6.735], [7.116, 4.32, 10.086], [4.271, 1.973, 13.589], [9.428, 3.54, 9.102], [0.758, 10.346, 16.38], [1.055, 6.288, 7.301], [5.835, 2.156, 13.37], [4.892, 4.452, 17.001], [1.317, 7.613, 8.191], [10.018, 8.507, 13.468], [0.813, 2.128, 5.46], [1.735, 7.166, 9.724], [2.126, 0.716, 7.353], [7.346, 7.57, 19.444], [2.056, 1.273, 11.968], [6.137, 9.443, 5.739], [3.088, 4.469, 13.125], [7.752, 1.371, 16.815], [1.324, 10.37, 14.874], [1.623, 1.476, 14.754], [9.222, 8.446, 12.034], [5.452, 5.758, 6.862], [9.538, 3.862, 13.269], [3.242, 7.932, 6.071], [4.287, 6.706, 6.255], [6.43, 9.336, 10.856], [4.372, 2.923, 6.264], [5.309, 5.519, 8.469], [2.96, 0.245, 11.182], [9.168, 5.53, 13.437], [4.302, 10.085, 20.289], [9.497, 4.183, 19.287], [2.54, 3.404, 21.88], [4.29, 4.818, 22.366], [6.026, 3.097, 19.858], [0.792, 10.378, 18.364], [4.289, 10.065, 22.379], [6.044, 5.93, 22.086], [5.92, 6.119, 19.367], [9.538, 3.4, 21.884], [0.789, 4.815, 22.366], [2.519, 3.868, 19.3], [4.216, 2.319, 19.692], [2.539, 0.678, 22.083], [9.434, 8.136, 19.667], [4.288, 8.691, 23.851], [1.018, 6.247, 17.472], [7.786, 3.442, 23.839], [6.136, 0.222, 16.161], [0.634, 3.68, 13.172], [9.54, 2.149, 23.468], [2.539, 8.652, 21.896], [4.286, 3.446, 23.837], [0.791, 10.064, 22.379], [8.835, 7.882, 14.501], [9.265, 9.534, 18.231], [0.788, 4.286, 20.34], [3.839, 0.732, 18.512], [7.463, 5.988, 15.446], [7.792, 4.816, 22.369], [0.789, 6.25, 23.897], [0.743, 8.029, 18.472], [4.29, 1.007, 23.896], [6.037, 3.406, 21.882], [6.037, 8.653, 21.896], [2.228, 6.73, 15.995], [7.44, 4.792, 20.092], [0.79, 1.006, 23.898], [0.792, 3.444, 23.837], [7.881, 9.922, 20.318], [2.54, 7.397, 23.475], [2.062, 1.636, 18.509], [7.795, 6.25, 23.9], [9.539, 0.673, 22.088], [6.042, 0.678, 22.086], [6.007, 3.471, 17.807], [4.386, 0.842, 16.614], [6.591, 6.574, 12.87], [6.161, 0.069, 18.367], [9.541, 5.928, 22.082], [9.538, 8.649, 21.894], [4.29, 6.251, 23.895], [6.039, 9.138, 19.823], [7.788, 10.063, 22.381], [6.04, 2.154, 23.466], [6.553, 1.737, 14.776], [2.551, 8.096, 19.739], [10.078, 1.535, 18.628], [6.257, 8.754, 16.227], [2.54, 2.154, 23.465], [4.635, 7.613, 19.721], [2.538, 5.93, 22.081], [5.349, 5.926, 17.525], [0.768, 9.538, 20.292], [7.378, 3.323, 16.056], [7.79, 1.004, 23.901], [9.541, 7.396, 23.475], [0.79, 8.691, 23.851], [6.042, 7.399, 23.477], [4.554, 4.765, 20.158], [7.785, 8.69, 23.853], [7.777, 2.248, 19.837], [6.375, 1.098, 12.242], [0.203, 2.575, 16.446], [0.85, 4.264, 17.965], [2.386, 6.173, 19.105], [9.666, 6.175, 19.07], [4.22, 10.113, 11.999], [2.927, 7.147, 12.11], [8.704, 3.822, 17.455], [8.235, 6.783, 11.801], [8.258, 0.739, 18.694], [0.674, 7.395, 13.514], [1.716, 4.918, 11.024], [2.57, 9.402, 14.522], [0.037, 9.965, 13.893], [2.417, 2.593, 13.355], [6.35, 7.598, 14.687], [5.452, 4.18, 15.504], [4.969, 5.129, 13.069], [3.416, 4.048, 17.448], [2.758, 9.518, 18.341], [2.558, 7.44, 14.193], [8.907, 3.284, 14.64]]}, "structure_after_r2SCAN": {"cell_angstrom": [10.5, 10.5, 29.0], "elements": "O Si O O O O Si O O O Si O O O Si O O Si O Si O Si O O O Si O Si Si O Si Si O O O O Si O O O O O Si O O O O O Si Si Si Si O O O O O O O O Si O O Si Si Si O O Si O Si O O Hf O Hf Hf Hf Hf O Hf O Hf Hf O O Hf O Hf O Hf O Hf O O Hf O O O Hf O Hf O O O O O O O O O O Hf O O O O O O O O O O O Hf Hf Hf O Hf O O Hf O O O O Hf O Hf O Hf O O O O Sr O O O O O O Sn Sn O Sr O O Sn Sn O Sn O O Sn O", "tags": "0101000010011010010001010111010000100011110111101101010110111110100100111122112212211212121122221111122122211221212221111222122111121211122221211111111111111111111111", "positions_angstrom": [[2.121, 7.28, 5.099], [5.851, 8.244, 9.741], [10.264, 1.556, 7.834], [4.439, 6.728, 14.214], [2.691, 8.242, 7.588], [8.355, 8.876, 6.653], [4.831, 10.38, 5.983], [0.05, 10.174, 5.873], [6.121, 9.439, 13.665], [6.27, 8.581, 8.221], [0.687, 0.964, 6.61], [4.274, 7.988, 9.906], [1.283, 2.986, 9.876], [10.127, 7.461, 5.47], [2.828, 7.944, 10.671], [0.096, 8.623, 7.886], [5.405, 4.219, 6.249], [5.86, 5.308, 9.948], [1.073, 3.748, 7.439], [0.381, 2.865, 8.593], [3.674, 9.359, 5.404], [8.66, 4.104, 10.249], [3.021, 3.514, 5.576], [6.669, 6.813, 10.148], [0.8, 4.905, 5.115], [8.909, 6.177, 14.804], [4.723, 5.144, 11.041], [5.794, 10.054, 12.172], [0.868, 6.426, 5.683], [9.257, 5.624, 10.535], [1.425, 3.586, 5.863], [3.498, 0.993, 8.205], [4.831, 1.484, 5.508], [4.603, 10.494, 7.575], [10.054, 5.754, 15.765], [6.742, 6.724, 6.492], [9.913, 8.779, 6.424], [4.023, 2.496, 7.807], [2.109, 9.378, 10.719], [3.508, 0.858, 9.78], [6.344, 3.698, 12.805], [8.883, 3.315, 11.656], [6.857, 8.356, 6.735], [7.064, 4.249, 9.996], [4.24, 2.123, 13.086], [9.399, 3.55, 8.972], [0.599, 10.324, 16.117], [1.055, 6.288, 7.301], [5.832, 2.19, 13.09], [4.705, 4.486, 16.684], [1.317, 7.613, 8.191], [9.968, 8.424, 13.302], [0.813, 2.128, 5.46], [1.717, 7.139, 9.701], [2.126, 0.716, 7.353], [7.215, 7.504, 19.13], [1.932, 1.168, 11.898], [6.137, 9.443, 5.739], [2.953, 4.503, 13.102], [7.604, 1.316, 16.543], [1.259, 10.336, 14.654], [1.634, 1.431, 14.581], [9.142, 8.371, 11.891], [5.452, 5.758, 6.862], [9.442, 3.77, 13.11], [3.242, 7.932, 6.071], [4.287, 6.706, 6.255], [6.413, 9.212, 10.902], [4.372, 2.923, 6.264], [5.309, 5.519, 8.469], [2.934, 0.212, 11.141], [9.054, 5.429, 13.27], [4.145, 9.984, 19.969], [9.362, 4.065, 19.051], [2.405, 3.338, 21.572], [4.155, 4.752, 22.058], [5.889, 3.046, 19.555], [0.661, 10.336, 18.097], [4.155, 9.999, 22.072], [5.909, 5.864, 21.778], [5.796, 6.055, 19.031], [9.404, 3.334, 21.576], [0.655, 4.75, 22.058], [2.397, 3.796, 19.035], [4.108, 2.24, 19.362], [2.405, 0.612, 21.776], [9.303, 8.06, 19.373], [4.154, 8.625, 23.543], [0.875, 6.16, 17.29], [7.651, 3.377, 23.531], [6.032, 0.133, 15.84], [0.541, 3.632, 13.081], [9.406, 2.083, 23.16], [2.404, 8.586, 21.588], [4.152, 3.38, 23.529], [0.656, 9.998, 22.072], [8.807, 7.787, 14.367], [9.14, 9.484, 17.954], [0.66, 4.206, 20.062], [3.718, 0.65, 18.178], [7.402, 5.873, 15.321], [7.657, 4.75, 22.062], [0.655, 6.184, 23.589], [0.599, 7.978, 18.192], [4.156, 0.941, 23.588], [5.902, 3.34, 21.574], [5.903, 8.587, 21.588], [2.126, 6.679, 15.85], [7.315, 4.734, 19.797], [0.656, 0.94, 23.59], [0.658, 3.378, 23.529], [7.74, 9.861, 20.01], [2.405, 7.331, 23.167], [1.944, 1.564, 18.196], [7.661, 6.184, 23.592], [9.405, 0.607, 21.78], [5.907, 0.612, 21.778], [5.856, 3.537, 17.487], [4.281, 0.756, 16.275], [6.513, 6.6, 12.819], [6.006, 0.044, 18.086], [9.406, 5.862, 21.774], [9.403, 8.583, 21.587], [4.155, 6.185, 23.587], [5.904, 9.07, 19.508], [7.654, 9.997, 22.074], [5.906, 2.088, 23.159], [6.374, 1.75, 14.558], [2.44, 8.06, 19.453], [9.94, 1.493, 18.37], [6.219, 8.66, 16.184], [2.406, 2.088, 23.158], [4.517, 7.535, 19.418], [2.404, 5.864, 21.773], [5.17, 5.96, 17.184], [0.652, 9.482, 20.0], [7.257, 3.286, 15.831], [7.656, 0.939, 23.593], [9.407, 7.33, 23.167], [0.655, 8.625, 23.543], [5.907, 7.333, 23.169], [4.433, 4.698, 19.842], [7.65, 8.624, 23.545], [7.649, 2.213, 19.524], [6.394, 1.054, 12.062], [0.118, 2.531, 16.186], [0.73, 4.166, 17.732], [2.252, 6.112, 18.875], [9.556, 6.089, 18.79], [4.193, 10.074, 11.959], [2.913, 7.132, 12.041], [8.581, 3.73, 17.204], [8.139, 6.72, 11.719], [8.123, 0.679, 18.409], [0.616, 7.301, 13.317], [1.508, 5.03, 11.07], [2.501, 9.352, 14.361], [-0.006, 9.895, 13.662], [2.33, 2.593, 13.169], [6.263, 7.523, 14.642], [5.232, 4.223, 15.16], [4.891, 5.031, 13.113], [3.262, 4.024, 17.162], [2.619, 9.456, 18.022], [2.482, 7.39, 14.077], [8.799, 3.155, 14.441]]}, "run_times": ["melt and quench of 2 cells with the learned potential PET-MAD, 64 runs (166 atoms): 2,169 to 5,450 s each on 4 vCPUs (AMD EPYC, Intel Xeon).", "r²SCAN relaxation, 127 runs (166 atoms): 110 to 1,096 s each on 16 vCPUs (AMD EPYC, Intel Xeon).", "HSE06 single point, 4 runs (166 atoms): 696 to 1,161 s each on 16 vCPUs (Intel Xeon)."]}